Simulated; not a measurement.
{"formula": "GeOF2", "space_group": "Pnna", "property": "dielectric response", "method": {"name": "r²SCAN perturbation theory for the field, and r²SCAN+rVV10 finite displacements for the vibrations, at 0 K", "program": "dft", "known_error": "In our tests against measurements, in r²SCAN, electronic permittivities of main-group and closed-shell compounds were typically 4% too high (65 crystals), and static ones under 20 were 4% off (85, mostly measured at room temperature)."}, "notes": ["The indices and the reflectance, at normal incidence, hold well below the gap and above the vibrations, and the polarisability is by Clausius and Mossotti's relation. A single permittivity is a mean over directions, and the single index and the reflectance follow from the mean electronic permittivity. The principal indices are listed lowest first, and the birefringence is their spread.", "Tensors have x along a and y in the plane of a and b, and a Born tensor is that of the atom at its site's listed position, with a row for each direction of the field.", "The listed frequencies are harmonic, at Γ and transverse, with each degenerate set given once. Stability away from Γ wasn't calculated.", "The remaining notes are on the crystal's structure and ground state.", "The gap of a halide in r²SCAN+rVV10 is typically 25 to 35% too narrow, by our tests."], "caution": "The crystal's structure or ground state is in some doubt; see the notes after the results.", "structure": {"cell": {"a": 4.256, "b": 4.55, "c": 11.732}, "sites": [["Ge", "4c", 0.25, 0, 0.1655], ["O", "4d", 0.0433, 0.25, 0.25], ["F", "8e", -0.0048, 0.6994, 0.4148]], "relaxed_in": "r²SCAN+rVV10", "starting_structure": "a calculated one from the Alexandria database"}, "values": {"static_permittivity": 4.14, "electronic_permittivity": 2.22, "ionic_permittivity": 1.92, "refractive_index": 1.49, "principal_refractive_indices": [1.46, 1.478, 1.527], "birefringence": 0.067, "reflectance_below_the_gap": 0.039, "electronic_polarisability_Å3_per_formula_unit": 3.91, "static_permittivity_tensor": [[3.29, 0, 0], [0, 4.81, 0], [0, 0, 4.31]], "electronic_permittivity_tensor": [[2.13, 0, 0], [0, 2.33, 0], [0, 0, 2.18]], "born_charges_e": [{"site": "Ge", "mean": 3.04, "tensor": [[2.62, 0.08, 0], [-0.5, 3.44, 0], [0, 0, 3.06]]}, {"site": "O", "mean": -1.39, "tensor": [[-0.97, 0, 0], [0, -1.96, -0.74], [0, -0.51, -1.24]]}, {"site": "F", "mean": -0.83, "tensor": [[-0.83, 0.15, 0.24], [0.08, -0.74, -0.09], [0.26, -0.16, -0.91]]}], "infrared_active_frequencies_cm-1": [69, 100, 104, 172, 173, 179, 211, 248, 292, 335, 611, 708, 747, 753, 818, 880], "permittivity_that_each_adds": [0.02, 0.01, 0.08, 0.0, 0.24, 0.34, 0.18, 0.56, 0.0, 0.07, 0.09, 0.06, 0.02, 0.05, 0.14, 0.05], "other_optical_frequencies_cm-1": [30, 44, 49, 92, 149, 150, 156, 173, 184, 190, 192, 196, 207, 257, 271, 286, 296, 297, 351, 550, 550, 613, 733, 743, 744, 745, 751, 818, 916], "highest_polar_longitudinal_frequency_cm-1": 916}, "ground_state": {"method": "r²SCAN+rVV10", "program": "dft", "energy_above_hull_meV_per_atom": 91, "magnetic_order": "none"}, "notes_on_the_results": {"notes": ["Of the 1.92 that the ions add to the mean permittivity, 0.56 comes from the vibration at 248 cm⁻¹ (kinetic energy 52% O, 27% F and 21% Ge), 0.34 from that at 179 cm⁻¹ (87% F) and 0.24 from that at 173 cm⁻¹ (84% F and 15% Ge). The polar vibrations' mean frequency, weighted by what each adds and taken over inverse squares, is 215 cm⁻¹. That leaves out those under 104 cm⁻¹, which together add only 0.02.", "The lowest optical vibration's kinetic energy is 59% Ge, 23% F and 18% O, and the highest one's 87% O and 12% Ge.", "The structure's symmetry forbids piezoelectricity.", "The remaining notes are on the crystal's structure and ground state.", "Another structure of this formula, one from our own calculations in space group P2_1/c, whose strongest bonds, judged by their lengths, form layers, lies 82 meV per atom below the crystal."]}, "run_times": {"this_property": ["r²SCAN+rVV10 finite-difference Γ-point phonons with their ground state (16 atoms, 36 k-points): 37 s on 16 vCPUs (Intel Xeon).", "r²SCAN DFPT permittivity and Born charges with their ground state (16 atoms, 36 k-points, further k-points of its own for the field's response): 12 s on 16 vCPUs (AMD EPYC).", "Together these used 13 vCPU-minutes."]}}